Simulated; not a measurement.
{"formula": "Ba2Sc2Bi2As", "space_group": "I4/mmm", "property": "electric field gradients and quadrupole couplings", "method": {"name": "r²SCAN+rVV10", "program": "dft", "known_error": "In our tests on 74 crystals, 83 quadrupole couplings of various elements lay typically 10% from the measured ones, and within 25% four times in five, though small ones can be far off."}, "notes": ["The gradients are for atoms at rest. Vzz is the tensor's principal value of largest size. A coupling is the size of eQVzz/h, for the isotope's tabulated quadrupole moment Q (Stone, IAEA, INDC(NDS)-0833, 2021, and for Bi arXiv:2503.19488). The gradients are calculated with harder PAW data than usual, which can change the gradients at elements other than Bi by about a tenth.", "Spin–orbit coupling is left out, which can move the gradients at and beside Bi. In our tests it moved some heavy elements' by next to nothing, and Bi's in Bi₂Se₃ by over half."], "caution": "Some of these results are doubtful; see the notes after them.", "values": {"sites": {"Ba": {"Vzz_1e21_V_per_m2": -8.34, "asymmetry": 0.0, "isotope": "137Ba", "quadrupole_coupling_size_MHz": 47.6, "highest_NQR_line_MHz": 23.8}, "Sc": {"Vzz_1e21_V_per_m2": -8.26, "asymmetry": 0.25, "isotope": "45Sc", "quadrupole_coupling_size_MHz": 43.9, "highest_NQR_line_MHz": 9.36}, "Bi": {"Vzz_1e21_V_per_m2": -3.18, "asymmetry": 0.0, "Vzz_axis": "along c", "isotope": "209Bi", "quadrupole_coupling_size_MHz": 32.5, "highest_NQR_line_MHz": 5.41}, "As": {"Vzz_1e21_V_per_m2": 6.02, "asymmetry": 0.0, "isotope": "75As", "quadrupole_coupling_size_MHz": 45.3, "highest_NQR_line_MHz": 22.6}}}, "structure": {"cell": {"a": 5.085, "c": 17.889}, "sites": [["Ba", "4e", 0, 0, 0.1749], ["Sc", "4c", 0, 0.5, 0], ["Bi", "4e", 0, 0, 0.3825], ["As", "2a", 0, 0, 0]], "relaxed_in": "r²SCAN+rVV10", "starting_structure": "a calculated one from the Alexandria database"}, "ground_state": {"method": "r²SCAN+rVV10", "program": "dft", "energy_above_hull_meV_per_atom": 66, "magnetic_order": "none"}, "notes_on_the_results": {"notes": ["By Löwdin's projections, Bi's p orbital along the axis of Vzz holds 1.35 electrons, and the two across it 1.32 each on average. These counts move charge from anions to cations, so they compare only between sites with like neighbours, and to about 0.03 electron. In our tests an imbalance of under 0.2 electron followed the gradient poorly.", "At Ba, Sc and As, a coarser mesh of k-points may change the gradient by up to a quarter, or by 0.04 × 10²¹ V/m² where it is small."]}, "run_times": {"this_property": ["r²SCAN+rVV10 single point with electric field gradients, 2 runs (7 atoms, 800 eV cutoff): 29 s (800 k-points) and 40 s (1,728 k-points) on 16 vCPUs (AMD EPYC).", "r²SCAN+rVV10 single point (7 atoms, 392 k-points): 27 s on 4 vCPUs (AMD EPYC).", "Together these used 20 vCPU-minutes."]}}